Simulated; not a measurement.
{"material": "amorphous SiO₂/largely crystalline HfO₂ with an oxide layer of 75% Dy and 25% B", "family": "dipole layers between amorphous silica and largely crystalline hafnia", "design": {"dopant": "Dy", "codopant": "B", "share": 25}, "added_cations_1e14_per_cm2": {"B": 1.81, "Dy": 5.44}, "method": "Learned potentials made this structure. NEP89 quenched the two films, and PET-MAD relaxed them, and then, with every mass set to 25 u, melted the middle of the stack at 5000 K, held it at 3200 K for 4.5 ps, cooled it to 1400 K in 9 ps and then to 100 K, and relaxed it. r²SCAN in our DFT code at 500 eV (PAW, Γ point, dipole correction) then relaxed it for up to 12 steps, towards 0.12 eV/Å. Atoms tagged 0 stayed where the potentials put them, and those tagged 2 moved as one body. The undoped stacks' and crystalline oxides' values were calculated beforehand in our DFT code, with the same PAW files. A threshold shift is the vacuum step of a blank, which is the same stack with a layer of HfO₂, less this stack's. The learned potential is poor for open 4f shells, so it melted Y in place of Dy, and only the DFT relaxation tells the two apart. There Dy is trivalent, with its 4f electrons held in the core, so their levels are left out of the gap.", "check_against_measurements": "This method missed its check: for six elements, differences between mean shifts were 0.32 V off, where 0.25 was allowed and predicting no change gives 0.44. That supports a large change's direction, and not its size. The other quantities are unchecked. No measured shift was compared for B. Measured with Dy alone, in other stacks: about −0.25 V from a 1 nm cap, of which an unknown share reached the interface (Van Elshocht et al., Journal of Vacuum Science and Technology B 27, 209, 2009).", "limits": "There is no silicon channel, gate metal or fixed charge, and the layer was put at the interface by hand. The potentials have no explicit long-range electrostatics. PET-MAD's energies favour large dipoles more than r²SCAN's do, so it probably exaggerates differences between layers. The slab's free faces can set its gap. The melt's height is fixed by an assumed volume for each oxide, which the added thickness mostly repeats.", "note": "This is one small glass. Its step scatters from glass to glass by 0.6 to 1.2 V, depending on the layer, so only the mean of many is a prediction. A state's shares are as our DFT code divides it among the atoms, and another division would give other shares.", "caution": "Some of these results are doubtful; see the notes after them.", "zero_of_the_shifts": "The blank only adds HfO₂ to HfO₂, which should shift nothing, yet its vacuum step lies 0.26 ± 0.05 V from that of the stack with no layer, for an unknown cause. So the zero of these shifts is unsure by about that much, and those from the blank were mostly more negative than the measured ones. This layer's mean shift is negative from the blank and positive from the stack with no layer, so the calculation doesn't show which way it moves a threshold.", "threshold_shift_of_all_cells_V": {"mean": -0.259, "standard_error": 0.069, "cells": 128, "mean_from_the_stack_with_no_layer": 0.006}, "r2SCAN": {"vacuum_step_hafnia_less_silica_eV": -1.796, "slab_gap_eV": 4.518, "highest_filled_state_shares": {"O": 0.95, "Si": 0.0, "Hf": 0.05, "B": 0.0, "Dy": 0.0}, "lowest_empty_state_shares": {"O": 0.39, "Si": 0.0, "Hf": 0.61, "B": 0.0, "Dy": 0.0}, "threshold_shift_V": 0.567, "largest_force_left_eV_per_angstrom": 0.046, "dopants": {"B": {"effective_coordination_number": 3.45, "oxygen_bond_angstrom": 1.431, "share_of_its_oxygens_on_Si": 0.0, "share_of_its_oxygens_on_Hf": 0.86}, "Dy": {"effective_coordination_number": 5.24, "oxygen_bond_angstrom": 2.264, "share_of_its_oxygens_on_Si": 0.39, "share_of_its_oxygens_on_Hf": 0.57}}, "Si_O_Si_bridges": 43, "oxygens_on_one_Si": 10, "O_O_bonds": 0}, "structure_from_the_learned_potentials": {"cell_angstrom": [10.5, 10.5, 29.0], "elements": "O Si O O Si Si O O O O O Si O Si O Si O O Si O O O O Si Si O Si O Si O Si O O O Si Si O O Si O O O Si O Si O Si Si Si O O O Si Si O O O Si O O O O O O O Si O O O O O O O O O Hf Hf O O O O O O O O Hf O O O O O O O Hf O O O O O O Hf Hf O O O O Hf O Hf Hf O O O Hf Hf O O O O Hf O O O Hf O Hf O O O Hf Hf Hf O Hf O Hf O Hf Hf Hf Hf O O Hf O B B O O Dy O O Dy O O O Dy Dy O Dy O O O Dy", "tags": "10000011001001100010110110111100101010111001000100110000111000100000101021221112222212211222121221111221111112211112122111212222222222111122111111111111111111111111", "positions_angstrom": [[8.358, 9.428, 9.676], [5.124, 1.172, 6.273], [5.323, 3.706, 8.611], [8.865, 1.651, 5.976], [7.66, 2.62, 6.495], [10.136, 1.412, 6.946], [7.25, 1.265, 12.679], [3.482, 0.478, 10.386], [8.237, 4.099, 6.243], [4.528, 6.225, 8.617], [1.554, 7.871, 12.325], [8.641, 9.618, 8.103], [7.549, 8.554, 5.252], [3.19, 1.15, 11.814], [2.826, 2.704, 11.765], [0.167, 6.698, 8.637], [8.772, 8.165, 7.401], [3.753, 8.69, 9.078], [2.784, 9.915, 9.408], [9.89, 0.076, 7.825], [0.917, 3.709, 10.123], [4.633, 0.942, 12.534], [0.75, 8.021, 7.841], [7.917, 6.994, 13.062], [0.656, 8.382, 11.122], [2.434, 0.303, 8.137], [7.256, 8.665, 10.602], [8.7, 5.568, 13.345], [2.178, 4.011, 11.057], [3.329, 4.539, 10.06], [5.025, 7.752, 8.662], [9.002, 6.321, 5.433], [6.074, 1.758, 10.354], [10.246, 2.674, 7.975], [0.303, 0.61, 11.812], [6.013, 2.256, 8.808], [10.183, 9.573, 11.847], [3.163, 4.462, 7.214], [10.23, 2.702, 9.689], [1.676, 4.929, 12.312], [8.043, 7.663, 11.584], [3.552, 1.296, 5.893], [1.809, 5.321, 6.912], [1.855, 0.428, 12.455], [9.44, 5.14, 6.461], [1.423, 5.681, 8.465], [2.34, 0.419, 6.527], [1.744, 4.996, 13.953], [8.935, 7.883, 5.793], [7.305, 10.165, 7.379], [1.483, 9.31, 10.095], [9.914, 1.451, 12.858], [4.047, 4.688, 8.606], [1.264, 8.144, 6.292], [5.156, 1.198, 7.911], [0.493, 4.634, 6.191], [6.241, 7.817, 9.699], [6.058, 0.821, 11.708], [6.35, 9.753, 11.386], [9.471, 5.82, 7.939], [0.996, 1.225, 6.122], [10.416, 8.448, 5.388], [1.204, 6.403, 14.645], [2.024, 6.709, 6.045], [6.22, 2.295, 5.783], [6.49, 9.203, 6.33], [7.465, 2.416, 8.099], [5.609, 8.139, 7.186], [10.456, 7.221, 10.171], [2.268, 9.375, 6.005], [0.268, 1.261, 10.328], [5.518, 10.246, 5.596], [4.505, 5.025, 23.698], [0.458, 5.079, 20.118], [6.989, 10.274, 21.931], [8.464, 3.274, 23.318], [7.111, 5.317, 17.832], [5.94, 6.985, 18.145], [3.611, 9.676, 15.421], [1.739, 3.271, 21.932], [4.507, 8.523, 23.695], [6.986, 3.275, 21.935], [9.711, 3.282, 21.73], [4.507, 1.524, 23.695], [3.614, 4.617, 19.063], [5.874, 5.025, 22.225], [4.464, 10.276, 21.738], [3.306, 4.806, 14.33], [8.477, 4.347, 16.382], [1.739, 6.771, 21.934], [2.065, 1.519, 23.745], [9.759, 1.526, 23.684], [6.338, 3.405, 17.825], [0.626, 5.021, 22.217], [5.784, 8.933, 15.877], [7.319, 8.525, 23.746], [2.064, 5.018, 23.747], [8.53, 1.638, 19.125], [2.842, 7.085, 18.617], [5.657, 1.484, 20.199], [6.791, 3.234, 15.619], [0.629, 8.52, 22.215], [4.46, 6.776, 21.74], [5.966, 10.146, 18.123], [5.281, 8.497, 20.156], [5.726, 1.556, 15.655], [4.697, 0.387, 16.721], [3.115, 9.762, 18.415], [7.258, 8.613, 17.432], [0.629, 1.52, 22.214], [7.32, 1.523, 23.745], [5.918, 5.183, 16.051], [8.714, 9.611, 16.441], [9.533, 0.015, 19.597], [9.703, 3.202, 19.585], [2.065, 8.522, 23.746], [0.083, 10.234, 17.903], [6.988, 6.774, 21.936], [1.742, 10.271, 21.929], [9.565, 6.854, 19.558], [4.11, 1.667, 18.17], [0.694, 3.975, 14.69], [9.758, 5.026, 23.691], [5.004, 3.175, 19.285], [9.759, 8.522, 23.686], [8.465, 6.772, 23.319], [4.459, 3.279, 21.74], [9.712, 6.775, 21.73], [7.317, 5.024, 23.748], [3.21, 3.27, 23.324], [8.465, 10.272, 23.316], [5.876, 1.523, 22.224], [9.715, 10.274, 21.73], [3.211, 10.27, 23.322], [0.475, 8.54, 20.002], [5.151, 5.582, 14.317], [0.352, 1.524, 20.151], [4.572, 6.613, 19.561], [3.211, 6.77, 23.324], [5.877, 8.524, 22.223], [4.612, 10.315, 19.636], [8.231, 6.887, 17.062], [5.892, 5.04, 20.007], [1.487, 8.587, 18.188], [8.56, 5.081, 19.263], [10.203, 9.9, 16.485], [4.566, 8.628, 15.329], [8.923, 3.143, 10.512], [0.327, 3.381, 17.946], [1.97, 8.427, 14.317], [0.661, 8.744, 16.209], [6.33, 6.801, 13.309], [1.685, 5.097, 18.358], [4.088, 7.48, 14.788], [8.429, 8.636, 19.204], [0.278, 6.783, 17.989], [10.176, 2.628, 15.971], [8.628, 0.04, 14.149], [8.359, 2.226, 14.842], [9.553, 6.263, 15.38], [6.314, 3.94, 13.8], [8.637, 8.01, 14.141], [10.416, 0.442, 15.514], [8.375, 3.213, 12.604]]}, "structure_after_r2SCAN": {"cell_angstrom": [10.5, 10.5, 29.0], "elements": "O Si O O Si Si O O O O O Si O Si O Si O O Si O O O O Si Si O Si O Si O Si O O O Si Si O O Si O O O Si O Si O Si Si Si O O O Si Si O O O Si O O O O O O O Si O O O O O O O O O Hf Hf O O O O O O O O Hf O O O O O O O Hf O O O O O O Hf Hf O O O O Hf O Hf Hf O O O Hf Hf O O O O Hf O O O Hf O Hf O O O Hf Hf Hf O Hf O Hf O Hf Hf Hf Hf O O Hf O B B O O Dy O O Dy O O O Dy Dy O Dy O O O Dy", "tags": "10000011001001100010110110111100101010111001000100110000111000100000101021221112222212211222121221111221111112211112122111212222222222111122111111111111111111111111", "positions_angstrom": [[8.353, 9.454, 9.677], [5.124, 1.172, 6.273], [5.323, 3.706, 8.611], [8.865, 1.651, 5.976], [7.66, 2.62, 6.495], [10.136, 1.412, 6.946], [7.38, 1.154, 12.57], [3.523, 0.451, 10.375], [8.237, 4.099, 6.243], [4.528, 6.225, 8.617], [1.496, 7.783, 12.204], [8.641, 9.618, 8.103], [7.549, 8.554, 5.252], [3.254, 1.137, 11.797], [2.808, 2.668, 11.727], [0.167, 6.698, 8.637], [8.772, 8.165, 7.401], [3.753, 8.69, 9.078], [2.785, 9.913, 9.401], [9.89, 0.076, 7.825], [0.9, 3.73, 10.129], [4.7, 0.979, 12.507], [0.75, 8.021, 7.841], [7.996, 6.869, 12.958], [0.603, 8.404, 11.068], [2.434, 0.303, 8.137], [7.253, 8.659, 10.579], [8.825, 5.463, 13.139], [2.197, 3.988, 11.017], [3.351, 4.513, 10.045], [5.025, 7.752, 8.662], [9.002, 6.321, 5.433], [6.093, 1.759, 10.345], [10.246, 2.674, 7.975], [0.401, 0.649, 11.795], [6.013, 2.256, 8.808], [10.204, 9.629, 11.87], [3.163, 4.462, 7.214], [10.256, 2.686, 9.664], [1.821, 4.97, 12.244], [8.105, 7.724, 11.569], [3.552, 1.296, 5.893], [1.809, 5.321, 6.912], [1.933, 0.387, 12.435], [9.44, 5.14, 6.461], [1.423, 5.681, 8.465], [2.34, 0.419, 6.527], [1.874, 4.897, 13.87], [8.935, 7.883, 5.793], [7.305, 10.165, 7.379], [1.461, 9.337, 10.079], [10.039, 1.54, 12.817], [4.047, 4.688, 8.606], [1.264, 8.144, 6.292], [5.156, 1.198, 7.911], [0.493, 4.634, 6.191], [6.259, 7.781, 9.685], [6.11, 0.796, 11.674], [6.29, 9.717, 11.335], [9.471, 5.82, 7.939], [0.996, 1.225, 6.122], [10.416, 8.448, 5.388], [1.426, 6.301, 14.597], [2.024, 6.709, 6.045], [6.22, 2.295, 5.783], [6.49, 9.203, 6.33], [7.465, 2.416, 8.099], [5.609, 8.139, 7.186], [10.383, 7.258, 10.133], [2.268, 9.375, 6.005], [0.351, 1.266, 10.3], [5.518, 10.246, 5.596], [4.814, 4.952, 23.267], [0.794, 4.992, 19.663], [7.298, 10.201, 21.499], [8.773, 3.202, 22.886], [7.319, 5.183, 17.602], [6.174, 6.916, 17.748], [3.813, 9.574, 14.977], [2.049, 3.198, 21.5], [4.816, 8.45, 23.264], [7.296, 3.203, 21.504], [10.021, 3.21, 21.299], [4.817, 1.451, 23.264], [3.847, 4.572, 18.764], [6.184, 4.952, 21.794], [4.774, 10.204, 21.307], [3.4, 4.581, 14.296], [8.623, 4.266, 16.1], [2.049, 6.698, 21.503], [2.374, 1.446, 23.314], [10.068, 1.454, 23.252], [6.548, 3.257, 17.556], [0.935, 4.949, 21.786], [5.963, 8.861, 15.538], [7.628, 8.453, 23.315], [2.373, 4.946, 23.316], [8.873, 1.603, 18.623], [3.12, 7.013, 18.182], [5.993, 1.394, 19.791], [6.875, 3.062, 15.444], [0.938, 8.448, 21.783], [4.77, 6.704, 21.308], [6.23, 10.105, 17.723], [5.563, 8.433, 19.731], [5.544, 1.614, 15.369], [4.796, 0.22, 16.384], [3.428, 9.658, 17.911], [7.476, 8.529, 17.147], [0.939, 1.448, 21.783], [7.629, 1.451, 23.314], [6.045, 5.068, 15.859], [8.95, 9.518, 16.176], [9.807, -0.029, 19.176], [10.035, 3.153, 19.168], [2.374, 8.45, 23.314], [0.395, 10.197, 17.519], [7.298, 6.701, 21.504], [2.051, 10.199, 21.498], [9.803, 6.767, 19.063], [4.281, 1.536, 17.943], [0.699, 3.939, 14.471], [10.067, 4.954, 23.26], [5.177, 3.066, 18.974], [10.069, 8.45, 23.255], [8.774, 6.7, 22.887], [4.769, 3.207, 21.309], [10.021, 6.702, 21.298], [7.627, 4.951, 23.317], [3.519, 3.197, 22.893], [8.775, 10.2, 22.884], [6.186, 1.451, 21.792], [10.024, 10.202, 21.298], [3.521, 10.198, 22.89], [0.765, 8.446, 19.574], [5.254, 5.398, 14.143], [0.66, 1.453, 19.736], [4.811, 6.555, 19.159], [3.521, 6.698, 22.893], [6.187, 8.452, 21.792], [4.885, 10.273, 19.237], [8.587, 6.777, 17.07], [6.173, 4.983, 19.572], [1.76, 8.492, 17.8], [8.836, 4.938, 18.979], [10.44, 9.795, 16.15], [4.755, 8.507, 14.988], [8.916, 3.081, 10.434], [0.622, 3.306, 17.511], [2.136, 8.315, 14.109], [0.848, 8.631, 15.889], [6.413, 6.622, 13.124], [1.992, 5.007, 17.855], [4.248, 7.322, 14.564], [8.674, 8.644, 18.883], [0.584, 6.68, 17.56], [10.31, 2.431, 15.674], [8.779, -0.136, 13.923], [8.382, 1.922, 14.833], [9.751, 6.092, 15.219], [6.45, 3.802, 13.61], [8.683, 7.816, 14.11], [10.634, 0.281, 15.134], [8.453, 3.175, 12.504]]}, "notes_on_the_results": {"known_limit": "Where our DFT code holds a lanthanide's 4f shell in the core, it uses pslibrary's PAW files with an added f projector. That projector was set by agreement with VASP, so a repeat in VASP isn't wholly independent. "}, "run_times": ["melt and quench of 2 cells with the learned potential PET-MAD, 64 runs (164 atoms): 3,274 to 5,510 s each on 4 vCPUs (AMD EPYC).", "r²SCAN relaxation in our DFT code, 128 runs (164 atoms): 138 to 979 s each on 16 vCPUs (AMD EPYC, Intel Xeon).", "HSE06 single point in our DFT code, 4 runs (164 atoms): 504 to 807 s each on 16 vCPUs (AMD EPYC)."]}